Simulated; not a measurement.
{"material": "amorphous SiO₂/largely crystalline HfO₂ with an oxide layer of 50% Mg and 50% Ti", "family": "dipole layers between amorphous silica and largely crystalline hafnia", "design": {"dopant": "Mg", "codopant": "Ti", "share": 50}, "added_cations_1e14_per_cm2": {"Mg": 3.63, "Ti": 3.63}, "method": "Learned potentials made this structure. NEP89 quenched the two films, and PET-MAD relaxed them, and then, with every mass set to 25 u, melted the middle of the stack at 5000 K, held it at 3200 K for 4.5 ps, cooled it to 1400 K in 9 ps and then to 100 K, and relaxed it. r²SCAN at 500 eV (PAW, Γ point, dipole correction) then relaxed it for up to 12 steps, towards 0.12 eV/Å. Atoms tagged 0 stayed where the potentials put them, and those tagged 2 moved as one body. The undoped stacks' and crystalline oxides' values were calculated beforehand in the DFT code, with the same PAW files. A threshold shift is the vacuum step of a blank, which is the same stack with a layer of HfO₂, less this stack's.", "check_against_measurements": "This method missed its check: for six elements, differences between mean shifts were 0.32 V off, where 0.25 was allowed and predicting no change gives 0.44. That supports a large change's direction, and not its size. The other quantities are unchecked. Measured with Ti alone, in other stacks: about +0.25 V for 1 nm of its oxide (Maeng et al., Applied Physics Letters 96, 082905, 2010).", "limits": "There is no silicon channel, gate metal or fixed charge, and the layer was put at the interface by hand. The potentials have no explicit long-range electrostatics. PET-MAD's energies favour large dipoles more than r²SCAN's do, so it probably exaggerates differences between layers. The slab's free faces can set its gap. The melt's height is fixed by an assumed volume for each oxide, which the added thickness mostly repeats.", "note": "This is one small glass. Its step scatters from glass to glass by 0.6 to 1.2 V, depending on the layer, so only the mean of many is a prediction. A state's shares are as the DFT code divides it among the atoms, and another division would give other shares.", "zero_of_the_shifts": "The blank only adds HfO₂ to HfO₂, which should shift nothing, yet its vacuum step lies 0.26 ± 0.05 V from that of the stack with no layer, for an unknown cause. So the zero of these shifts is unsure by about that much, and those from the blank were mostly more negative than the measured ones. This layer's mean shift is negative from the blank and positive from the stack with no layer, so the calculation doesn't show which way it moves a threshold.", "threshold_shift_of_all_cells_V": {"mean": -0.203, "standard_error": 0.084, "cells": 128, "mean_from_the_stack_with_no_layer": 0.062}, "r2SCAN": {"vacuum_step_hafnia_less_silica_eV": -1.318, "slab_gap_eV": 2.954, "highest_filled_state_shares": {"O": 0.94, "Si": 0.03, "Hf": 0.01, "Ti": 0.01, "Mg": 0.01}, "lowest_empty_state_shares": {"O": 0.19, "Si": 0.01, "Hf": 0.02, "Ti": 0.78, "Mg": 0.01}, "threshold_shift_V": -0.61, "largest_force_left_eV_per_angstrom": 0.078, "dopants": {"Mg": {"effective_coordination_number": 4.38, "oxygen_bond_angstrom": 2.009, "share_of_its_oxygens_on_Si": 0.4, "share_of_its_oxygens_on_Hf": 0.4}, "Ti": {"effective_coordination_number": 4.33, "oxygen_bond_angstrom": 1.878, "share_of_its_oxygens_on_Si": 0.25, "share_of_its_oxygens_on_Hf": 0.56}}, "Si_O_Si_bridges": 43, "oxygens_on_one_Si": 9, "O_O_bonds": 0}, "structure_from_the_learned_potentials": {"cell_angstrom": [10.5, 10.5, 28.0], "elements": "O O O O Si O O Si Si Si O O Si O O O O Si Si O O O O O Si Si O Si O O O O O Si Si Si O Si Si Si Si O O O O O O Si O O O O O O O O O O Si Si Si O O Si O O Si O O O Si O O O O O Hf O O Hf O O O O Hf O O O O O O O Hf O Hf O Hf O O Hf O O Hf Hf Hf Hf O Hf Hf O O Hf O O Hf O O O O O O Hf Hf O Hf O O O O O Hf Hf Hf O O Hf O Hf O O Hf O O O O O Ti O O Mg Mg O O Ti O Mg O Ti Mg O O O O Ti", "tags": "10110100000110001001000101100101011111111000110110010101111011101001000121111222212212211111221112221112111221121212212121112112121222221221122211111111111111111111", "positions_angstrom": [[1.568, 8.324, 9.747], [8.428, 9.501, 7.303], [1.424, 2.77, 9.274], [0.503, 5.757, 13.259], [6.46, 1.243, 5.826], [8.996, 7.694, 11.896], [7.334, 5.438, 5.544], [0.918, 10.482, 6.341], [5.293, 10.36, 8.071], [8.407, 6.592, 6.002], [3.147, 2.494, 5.91], [9.349, 4.716, 11.484], [7.621, 7.966, 11.189], [2.041, 4.934, 5.88], [6.105, 4.55, 7.793], [6.341, 0.931, 7.419], [5.046, 0.104, 9.662], [0.314, 2.493, 8.153], [7.405, 8.448, 7.998], [2.987, 1.631, 13.46], [0.814, 1.424, 7.063], [8.409, 8.034, 5.171], [5.873, 8.886, 7.61], [4.757, 5.301, 9.969], [0.693, 5.272, 6.747], [4.598, 1.456, 10.479], [5.57, 1.57, 11.772], [3.574, 0.929, 5.955], [9.287, 2.164, 8.546], [5.038, 2.704, 9.533], [3.861, 0.274, 7.43], [4.372, 0.327, 15.343], [2.281, 0.068, 5.443], [0.292, 9.083, 8.987], [5.191, 8.517, 12.742], [0.428, 5.005, 11.854], [6.666, 8.889, 12.13], [0.824, 6.878, 9.394], [9.385, 1.254, 9.991], [7.847, 5.012, 12.026], [3.473, 0.251, 14.008], [7.872, 6.982, 7.494], [10.147, 10.115, 5.392], [5.003, 0.852, 5.157], [2.912, 7.187, 15.03], [9.919, 7.686, 9.059], [0.218, 3.897, 7.412], [7.081, 2.147, 11.879], [3.0, 1.58, 10.825], [9.927, 5.966, 5.976], [1.153, 6.205, 7.975], [6.888, 6.281, 11.264], [7.592, 0.254, 5.166], [4.26, 9.806, 12.906], [3.555, 4.084, 7.92], [7.979, 1.373, 10.74], [4.694, 5.277, 12.68], [6.969, 3.756, 11.531], [1.562, 2.348, 10.819], [6.264, 4.364, 6.162], [5.133, 6.04, 11.334], [9.886, 10.269, 9.576], [0.982, 5.84, 10.59], [4.898, 4.13, 8.834], [0.105, 1.634, 11.048], [6.743, 2.852, 5.712], [3.355, 4.049, 6.295], [1.462, 3.659, 11.841], [0.94, 9.397, 7.545], [4.732, 4.597, 5.606], [8.635, 9.6, 5.694], [7.423, 8.424, 9.646], [4.529, 9.35, 21.028], [8.297, 9.302, 17.094], [0.614, 4.084, 19.08], [7.758, 2.05, 13.314], [9.681, 4.026, 17.578], [7.298, 0.604, 22.788], [2.0, 9.348, 20.822], [0.758, 2.35, 22.41], [7.298, 7.606, 22.799], [2.99, 9.086, 17.104], [7.298, 4.099, 22.794], [4.855, 4.104, 22.836], [4.449, 0.648, 17.31], [4.854, 7.598, 22.839], [4.533, 2.352, 21.023], [8.409, 7.672, 19.128], [8.409, 0.473, 19.165], [8.349, 4.181, 19.203], [3.178, 4.017, 19.068], [2.899, 4.583, 14.727], [6.003, 2.351, 22.417], [9.776, 9.35, 21.031], [4.351, 3.954, 17.235], [5.8, 7.63, 19.187], [6.914, 2.418, 18.716], [4.856, 0.603, 22.839], [7.249, 5.859, 20.839], [6.002, 9.35, 22.42], [0.452, 9.458, 16.96], [0.621, 7.476, 18.503], [9.636, 0.64, 17.414], [0.753, 5.851, 22.413], [1.752, 2.31, 18.686], [1.686, 9.324, 18.72], [0.276, 7.562, 15.293], [3.415, 7.6, 21.308], [5.997, 5.851, 22.42], [0.345, 2.356, 17.186], [5.608, 2.316, 17.087], [8.662, 7.602, 21.321], [5.425, 7.688, 14.142], [7.248, 9.352, 20.835], [7.122, 6.015, 18.746], [4.532, 5.853, 21.02], [10.11, 4.104, 22.841], [3.097, 2.33, 17.124], [2.051, 7.604, 22.786], [5.881, 0.615, 18.882], [9.778, 5.854, 21.027], [1.8, 5.739, 18.63], [7.035, 9.39, 18.759], [3.15, 0.506, 19.03], [3.418, 4.102, 21.305], [8.234, 7.295, 15.245], [5.611, 9.294, 17.135], [2.005, 2.353, 20.822], [3.083, 7.613, 19.212], [2.051, 4.098, 22.779], [4.467, 7.624, 17.694], [3.42, 0.601, 21.305], [8.666, 4.103, 21.32], [10.111, 0.602, 22.839], [9.78, 2.354, 21.027], [0.756, 9.348, 22.412], [0.704, 5.324, 16.891], [8.668, 0.602, 21.317], [2.051, 0.599, 22.776], [4.594, 7.547, 11.532], [9.599, 7.722, 17.046], [2.002, 5.857, 20.826], [10.109, 7.599, 22.843], [7.253, 2.356, 20.833], [6.248, 6.708, 16.882], [8.38, 2.326, 17.446], [7.423, 5.565, 15.494], [9.282, 0.834, 15.433], [5.879, 4.326, 18.535], [1.335, 5.799, 15.086], [6.666, 8.431, 15.659], [0.027, 2.992, 14.131], [3.481, 5.859, 17.32], [9.0, 2.404, 14.656], [8.578, 5.864, 17.276], [1.929, 3.073, 13.866], [2.093, 9.864, 14.377], [1.835, 8.625, 15.57], [9.484, 7.072, 13.674], [8.469, 4.069, 15.645], [0.615, 0.553, 18.94], [5.505, 4.884, 15.421], [7.849, 5.468, 13.556], [4.22, 5.773, 14.412]]}, "structure_after_r2SCAN": {"cell_angstrom": [10.5, 10.5, 28.0], "elements": "O O O O Si O O Si Si Si O O Si O O O O Si Si O O O O O Si Si O Si O O O O O Si Si Si O Si Si Si Si O O O O O O Si O O O O O O O O O O Si Si Si O O Si O O Si O O O Si O O O O O Hf O O Hf O O O O Hf O O O O O O O Hf O Hf O Hf O O Hf O O Hf Hf Hf Hf O Hf Hf O O Hf O O Hf O O O O O O Hf Hf O Hf O O O O O Hf Hf Hf O O Hf O Hf O O Hf O O O O O Ti O O Mg Mg O O Ti O Mg O Ti Mg O O O O Ti", "tags": "10110100000110001001000101100101011111111000110110010101111011101001000121111222212212211111221112221112111221121212212121112112121222221221122211111111111111111111", "positions_angstrom": [[1.582, 8.308, 9.746], [8.428, 9.501, 7.303], [1.435, 2.755, 9.26], [0.538, 5.628, 13.205], [6.46, 1.243, 5.826], [9.071, 7.572, 11.826], [7.334, 5.438, 5.544], [0.918, 10.482, 6.341], [5.293, 10.36, 8.071], [8.407, 6.592, 6.002], [3.147, 2.494, 5.91], [9.419, 4.622, 11.37], [7.689, 7.89, 11.154], [2.041, 4.934, 5.88], [6.105, 4.55, 7.793], [6.341, 0.931, 7.419], [5.06, 0.083, 9.657], [0.314, 2.493, 8.153], [7.405, 8.448, 7.998], [3.05, 1.504, 13.42], [0.814, 1.424, 7.063], [8.409, 8.034, 5.171], [5.873, 8.886, 7.61], [4.767, 5.3, 9.939], [0.693, 5.272, 6.747], [4.598, 1.432, 10.46], [5.564, 1.54, 11.754], [3.574, 0.929, 5.955], [9.287, 2.164, 8.546], [5.021, 2.696, 9.528], [3.861, 0.274, 7.43], [4.432, 0.119, 15.249], [2.281, 0.068, 5.443], [0.304, 9.055, 8.983], [5.264, 8.418, 12.703], [0.484, 4.913, 11.787], [6.758, 8.786, 12.141], [0.849, 6.86, 9.401], [9.385, 1.215, 9.96], [7.921, 4.913, 11.922], [3.52, 0.104, 13.926], [7.872, 6.982, 7.494], [10.147, 10.115, 5.392], [5.003, 0.852, 5.157], [2.979, 7.023, 14.942], [9.936, 7.656, 9.066], [0.218, 3.897, 7.412], [7.09, 2.067, 11.826], [2.998, 1.496, 10.788], [9.927, 5.966, 5.976], [1.153, 6.205, 7.975], [6.955, 6.2, 11.199], [7.592, 0.254, 5.166], [4.326, 9.7, 12.816], [3.555, 4.084, 7.92], [7.969, 1.277, 10.692], [4.789, 5.169, 12.62], [7.031, 3.668, 11.44], [1.575, 2.278, 10.782], [6.264, 4.364, 6.162], [5.212, 5.977, 11.302], [9.89, 10.233, 9.555], [1.059, 5.796, 10.568], [4.898, 4.13, 8.834], [0.107, 1.595, 11.013], [6.743, 2.852, 5.712], [3.355, 4.049, 6.295], [1.514, 3.58, 11.808], [0.94, 9.397, 7.545], [4.732, 4.597, 5.606], [8.635, 9.6, 5.694], [7.444, 8.403, 9.64], [4.564, 9.111, 20.883], [8.326, 9.097, 16.955], [0.664, 3.86, 18.95], [7.767, 1.928, 13.258], [9.741, 3.807, 17.451], [7.332, 0.364, 22.643], [2.035, 9.109, 20.677], [0.792, 2.111, 22.265], [7.332, 7.367, 22.654], [3.031, 8.878, 16.982], [7.332, 3.86, 22.649], [4.889, 3.865, 22.691], [4.498, 0.439, 17.208], [4.889, 7.359, 22.694], [4.568, 2.113, 20.878], [8.456, 7.456, 18.976], [8.454, 0.251, 19.022], [8.393, 3.936, 19.058], [3.231, 3.79, 18.92], [2.961, 4.417, 14.636], [6.037, 2.112, 22.272], [9.811, 9.11, 20.886], [4.404, 3.728, 17.089], [5.838, 7.396, 19.053], [6.973, 2.206, 18.565], [4.89, 0.363, 22.694], [7.284, 5.62, 20.694], [6.036, 9.111, 22.275], [0.494, 9.245, 16.851], [0.672, 7.248, 18.374], [9.684, 0.418, 17.275], [0.787, 5.612, 22.268], [1.795, 2.086, 18.545], [1.728, 9.104, 18.593], [0.343, 7.38, 15.2], [3.449, 7.361, 21.163], [6.032, 5.612, 22.275], [0.394, 2.136, 17.046], [5.658, 2.098, 16.956], [8.696, 7.363, 21.176], [5.476, 7.556, 14.083], [7.282, 9.113, 20.69], [7.161, 5.792, 18.606], [4.566, 5.613, 20.875], [10.145, 3.865, 22.696], [3.14, 2.109, 16.984], [2.086, 7.364, 22.641], [5.931, 0.406, 18.758], [9.812, 5.615, 20.882], [1.861, 5.515, 18.492], [7.072, 9.176, 18.628], [3.191, 0.278, 18.902], [3.452, 3.862, 21.16], [8.308, 7.107, 15.164], [5.645, 9.083, 17.029], [2.039, 2.114, 20.677], [3.129, 7.385, 19.066], [2.086, 3.858, 22.634], [4.515, 7.409, 17.554], [3.454, 0.362, 21.16], [8.7, 3.863, 21.175], [10.146, 0.363, 22.694], [9.815, 2.115, 20.882], [0.791, 9.109, 22.267], [0.764, 5.102, 16.765], [8.703, 0.362, 21.172], [2.086, 0.359, 22.631], [4.67, 7.474, 11.49], [9.638, 7.515, 16.947], [2.036, 5.618, 20.681], [10.143, 7.36, 22.698], [7.288, 2.117, 20.688], [6.321, 6.516, 16.753], [8.42, 2.097, 17.27], [7.49, 5.376, 15.38], [9.366, 0.585, 15.285], [5.937, 4.114, 18.38], [1.408, 5.645, 14.99], [6.751, 8.264, 15.561], [0.053, 2.825, 14.04], [3.543, 5.638, 17.176], [9.047, 2.191, 14.582], [8.642, 5.643, 17.157], [1.956, 2.917, 13.823], [2.142, 9.699, 14.257], [1.885, 8.457, 15.454], [9.559, 6.956, 13.602], [8.503, 3.865, 15.532], [0.659, 0.337, 18.806], [5.572, 4.682, 15.31], [7.914, 5.336, 13.455], [4.288, 5.611, 14.348]]}, "run_times": ["melt and quench of 2 cells with the learned potential PET-MAD, 64 runs (164 atoms): 3,174 to 5,339 s each on 4 vCPUs (AMD EPYC, Intel Xeon).", "r²SCAN relaxation, 128 runs (164 atoms): 105 to 850 s each on 16 vCPUs (AMD EPYC, Intel Xeon).", "HSE06 single point, 4 runs (164 atoms): 424 to 1,184 s each on 16 vCPUs (AMD EPYC, Intel Xeon)."]}